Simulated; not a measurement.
{"step": "RuCl4* + AlCl2* → AlCl3* + RuCl3*", "face": "RuAl(100)", "about": "Part of a network of reactions for the thermal atomic layer deposition of RuAl on itself. The slab was cut from the crystal at rev-vdW-DF2's lattice (a = 2.993 Å), and is 8.8 Å thick, with its lowest 57% of atoms held and Al outermost. In rev-vdW-DF2 it had the lowest surface energy of 8 endings of 5 low-index faces that aren't polar, each in its smallest cell, at chemical potentials midway between those of the film's equilibria with its two neighbouring solids. In rev-vdW-DF2's tests of this slab with Cl, CO and an adatom, a finer k-mesh than the energies' moved an energy of adsorption by up to 0.02 eV (0.9%), a wider cell (where the site was the same) by 0.02 eV (0.9%), and more held layers by 0.02 eV (1.2%), where the percentages are of those energies' mean size.", "method": "Plane-wave PAW DFT in our DFT code. rev-vdW-DF2 made the structures and vibrations, from starts that learned potentials proposed, and r²SCAN+rVV10, optB88-vdW and RPBE are single points on those structures. optB88-vdW is close kin to rev-vdW-DF2, so their agreement shows little, and RPBE has no dispersion, so it binds large fragments too weakly. A star marks what is adsorbed. Each fragment is alone in its cell on a clean face, where a film that grows is crowded and rough. Energies are electronic, with no zero-point energy unless they say so. The slab is Al48Ru36, with its lowest 48 atoms held, in a cell of 1.07 nm² by 25 Å, with a dipole correction. Its k-mesh is 2×2 shifted for structures and 3×3 for energies, which are extrapolated from a Gaussian smearing of 0.2 eV. Each energy had a search for lower electronic states. rev-vdW-DF2's also tested for a magnet, and the other methods have spin only where it found one. Wavenumbers are with the slab held still, so by the reduced mass the stretch of a bond to one of its atoms is too low, by up to about half where that atom is much the lighter. Reactants and products are each at their lowest found, and apart, from runs that aren't among those timed here. For a metal complex that any cycle doses, a whole silane, H2, O2, O3 and N2O, that is only among the forms in which it lands from the gas. Atoms count as bonded within 1.22 times the sum of their covalent radii plus 0.1 Å, and hollows of different stacking aren't told apart.", "search": "The learned potential PET-MAD began 36 scans and 80 guesses with the bonds half made, and refined the lowest, which it also tried at 24 other places. Another learned potential climbed from 32 copies of the lowest tops. DFT tried 2 of the lowest paths, and a lower one may exist. Moves between sites and conformers are taken to be faster than the step. One calculator jumped between all these structures, which is the likely cause of any warning on its trajectory's energy.", "known_errors": ["Against 15 barriers of small molecules on Ru, Rh, Ir and NiAl, derived from measurements (three are those of functionals that match molecular beams, one of them RPBE), the mean absolute error was 0.41 eV (46% of the mean size) in rev-vdW-DF2, 0.50 (55%) in r²SCAN+rVV10, 0.35 (39%) in optB88-vdW and 0.16 (18%) in RPBE. On average rev-vdW-DF2 put the 7 from the gas 0.56 eV (77%) too low, the 5 splittings on the surface 0.29 eV (31%) too low and the 3 recombinations 0.28 eV (22%) too high. In rev-vdW-DF2, 29 differences between them of over 0.2 eV (0.87 on average) were 58% off, and 86% had the right sign. So rev-vdW-DF2 missed our pass mark (0.2 eV and 25%, with differences under 50% off and 85% right in sign). RPBE met it. Trends between faces are barely tested. No measured case had a halogen, a precursor or a large ligand, or was on Mo or a silicide.", "In all 26 whole reactions that were checked against tabulated enthalpies (of metal halides, carbonyls and RuO₄), all four methods put the way from the gaseous precursor to the film too far uphill, by a mean 1.6 to 1.9 eV a molecule (47% to 57% of the mean size). Their spread doesn't show this error, and how it's shared among the steps is unknown.", "A random 162 steps were searched again on PET-MAD alone, about three times as hard and from another seed. In rev-vdW-DF2 its top was over 0.1 eV lower (about 14% of a typical barrier) in 24, and that much higher in 11. Only 10 of the lower ones were converged saddles that lead to the products, and those were at most 0.5 eV lower.", "As a test of the program alone, VASP made r²SCAN+rVV10 single points on the same structures for 1099 steps of smaller fragments without spin. Its barriers differed from our DFT code's by a mean 0.004 eV (0.6% of their mean size), and by at most 0.03."], "outcome": "The top is a saddle that was converged on DFT's forces, with a negative curvature along its mode. DFT relaxations from its two sides gave the structures before and after it. Those could stop at 0.05 eV/Å, so either may be a shelf and no true minimum. It's the highest point of a path of several stages, not all of which DFT followed.", "top_above_the_reactants_eV": {"rev-vdW-DF2": 0.28, "r²SCAN+rVV10": 0.4, "optB88-vdW": 0.22, "RPBE": 0.51, "range": "0.29 eV, 82% of their mean size (0.18 eV without RPBE)"}, "reaction_energy_eV": {"rev-vdW-DF2": -0.73, "r²SCAN+rVV10": -0.63, "optB88-vdW": -0.75, "RPBE": -0.82, "range": "0.19 eV, 26% of their mean size (0.12 eV without RPBE)", "signs": "agree"}, "rates": {"about": "By transition-state theory, at kT/h over the highest in free energy of the top and the two sides, with no tunnelling, diffusion or count of equivalent paths. Where two fragments meet, a constant is per site, and is to be multiplied by both coverages. The adsorbate's atoms vibrate harmonically on a rigid slab, with imaginary modes and those under 50 cm⁻¹ raised to that, which understates the entropy of what is loosely bound.", "°C": [200, 300, 400], "forward": {"rev-vdW-DF2_zero_point_change_to_the_top_eV": -0.01, "rev-vdW-DF2_prefactor_over_the_top_at_300_°C_per_s": "8.9e+11", "log10_rate_constant_per_s": {"rev-vdW-DF2": [9.1, 9.6, 9.9], "r²SCAN+rVV10": [7.7, 8.5, 9.0], "optB88-vdW": [9.6, 10.0, 10.3], "RPBE": [6.6, 7.6, 8.2], "range": [3.0, 2.4, 2.1], "range_without_RPBE": [1.9, 1.5, 1.3]}}, "backward": {"rev-vdW-DF2_zero_point_change_to_the_top_eV": 0.01, "rev-vdW-DF2_prefactor_over_the_top_at_300_°C_per_s": "4.9e+11", "log10_rate_constant_per_s": {"rev-vdW-DF2": [0.9, 2.8, 4.1], "r²SCAN+rVV10": [0.6, 2.5, 3.9], "optB88-vdW": [1.2, 3.0, 4.3], "RPBE": [-2.5, 0.0, 1.7], "range": [3.7, 3.0, 2.6], "range_without_RPBE": [0.6, 0.5, 0.4]}}}, "in_rev-vdW-DF2": {"apart": {"RuCl4*": "Ru to 4 Al; Cl to 1 Al (×4)", "AlCl2*": "Al to 4 Al and 1 Ru; Cl to 1 Al", "AlCl3*": "Al to 4 Al and 1 Ru; Cl to 1 Al (×3)", "RuCl3*": "Ru to 4 Al and 1 Ru; Cl to 1 Al (×3)"}, "along_the_path": {"before": {"eV_against_the_top_on_the_structures_mesh": -0.15, "parting_Ru1–Cl2_Å": 2.41, "forming_Cl2–Al6_Å": 4.5, "bonded": "Ru to 4 Al; Cl to 1 Al (×6); Al to 4 Al and 1 Ru"}, "top": {"eV_against_the_top_on_the_structures_mesh": 0.0, "parting_Ru1–Cl2_Å": 2.46, "forming_Cl2–Al6_Å": 3.56, "bonded": "Ru to 2 Al; Cl to 2 Al (×2); Cl to 1 Al (×3); Al to 4 Al and 1 Ru"}, "after": {"eV_against_the_top_on_the_structures_mesh": -0.6, "parting_Ru1–Cl2_Å": 2.4, "forming_Cl2–Al6_Å": 2.48, "bonded": "Ru to 4 Al; Cl to 1 Al (×6); Al to 4 Al and 1 Ru"}}, "at_the_top": {"bonds_to_the_slab_Å": {"Ru1–Al(s)": [2.5, 2.54], "Cl2–Al(s)": [2.57, 2.77], "Cl3–Al(s)": [2.53, 2.76], "Cl4–Al(s)": [2.32], "Cl5–Al(s)": [2.3], "Al6–Ru(s)": [2.4], "Al6–Al(s)": [2.77, 2.82, 2.93, 2.95], "Cl8–Al(s)": [2.45]}, "own_bonds_Å": {"Ru1–Cl2": 2.46, "Ru1–Cl3": 2.4, "Ru1–Cl4": 2.43, "Ru1–Cl5": 2.43, "Al6–Cl7": 2.13, "Al6–Cl8": 2.26}, "bader_charge_e": -2.54, "bader_charges_e": {"Ru1": -0.05, "Cl2": -0.7, "Cl3": -0.68, "Cl4": -0.7, "Cl5": -0.7, "Al6": 1.96, "Cl7": -0.8, "Cl8": -0.86}, "work_function_eV": {"clean": 3.36, "with_it": 4.82}, "d_band_centre_of_the_bonded_atoms_when_clean_eV": -1.24, "largest_move_of_a_slab_atom_Å": 0.66, "wavenumbers_cm-1": "6i 41 54 68 71 79 117 130 137 142 151 162 172 175 180 211 218 229 234 243 252 279 384 515", "structure_Å": "Ru1 0.00 0.00 2.00; Cl2 -0.14 2.43 2.38; Cl3 2.35 0.38 2.32; Cl4 -2.35 -0.53 2.34; Cl5 0.23 -2.40 2.36; Al6 2.88 4.22 1.79; Cl7 4.08 3.38 3.34; Cl8 2.19 6.20 2.63; Al(s) -0.92 1.22 0.02; Al(s) 1.56 -0.42 0.05; Al(s) 0.52 3.59 0.19; Al(s) 3.23 1.81 0.13; Al(s) -2.58 -1.20 0.13; Al(s) -0.06 -2.90 0.13; Ru(s) 2.78 4.09 -0.60; Al(s) 2.35 6.41 0.19; Al(s) 5.07 4.59 0.05"}}, "doubts": ["Some of these results are doubtful; see the notes after them."], "notes_on_the_results": {"doubts": ["RuCl3* is 0.34 eV higher in rev-vdW-DF2 in the lowest pose found with no bond past the usual limit."]}, "run_times": ["a search for a fragment's poses with the learned potential PET-MAD (89 atoms): 289 s on 16 vCPUs (AMD EPYC).", "a search for a step's saddles with the learned potential PET-MAD (92 atoms): 2,942 s on 16 vCPUs (AMD EPYC).", "rev-vdW-DF2 search for a saddle and its ends in our DFT code, with the learned potential PET-MAD choosing the steps, 2 runs (92 atoms): 618 to 1,221 s each on 16 vCPUs (AMD EPYC).", "rev-vdW-DF2 relaxation of a slab in our DFT code (84 atoms): 28 s on 16 vCPUs (AMD EPYC).", "rev-vdW-DF2 single point on a slab in our DFT code, with a search for lower electronic states, 3 runs (84 to 92 atoms): 19 to 327 s each on 16 vCPUs (AMD EPYC).", "r²SCAN+rVV10 single point on a slab in our DFT code, with a search for lower electronic states, 2 runs (84 to 92 atoms): 89 to 179 s each on 16 vCPUs (AMD EPYC).", "optB88-vdW single point on a slab in our DFT code, with a search for lower electronic states, 2 runs (84 to 92 atoms): 42 to 60 s each on 16 vCPUs (AMD EPYC).", "RPBE single point on a slab in our DFT code, with a search for lower electronic states, 2 runs (84 to 92 atoms): 21 to 46 s each on 16 vCPUs (AMD EPYC).", "searches for saddles and their ends with a learned potential, and not DFT (92 atoms): 19 s on one shared H100.", "rev-vdW-DF2 force constants of an adsorbate by finite differences in our DFT code, 2 runs (92 atoms): 321 to 380 s each on 16 vCPUs (AMD EPYC)."]}